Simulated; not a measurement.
{"formula": "La2Mg4NiAg", "space_group": "Amm2", "property": "electric field gradients and quadrupole couplings", "method": {"name": "r²SCAN", "program": "our DFT code", "known_error": "In our tests on 74 crystals, 83 quadrupole couplings of various elements lay typically 10% from the measured ones, and within 25% four times in five, though small ones can be far off."}, "notes": ["The gradients are for atoms at rest. Vzz is the tensor's principal value of largest size. A coupling is the size of eQVzz/h, for the isotope's tabulated quadrupole moment Q (Stone, IAEA, INDC(NDS)-0833, 2021). A site's number counts its element's sites in the structure's order.", "The gradient at Ni is less sure than the known error says. In our repeats of gradients over 0.3 × 10²¹ V/m² that passed our other checks, our DFT code's and VASP's sizes differed by over a quarter at 17 of 48 sites of Ni and 12 of 44 of Ir, against 4% of all others."], "caution": "Some of these results are doubtful; see the notes after them.", "values": {"sites": {"La1": {"Vzz_1e21_V_per_m2": -5.91, "asymmetry": 0.26, "Vzz_axis": "along b", "isotope": "139La", "quadrupole_coupling_size_MHz": 29.4, "highest_NQR_line_MHz": 6.26}, "La2": {"Vzz_1e21_V_per_m2": -5.14, "asymmetry": 0.63, "Vzz_axis": "along b", "isotope": "139La", "quadrupole_coupling_size_MHz": 25.6, "highest_NQR_line_MHz": 5.25}, "Mg1": {"Vzz_1e21_V_per_m2": 0.79, "asymmetry": 0.27, "isotope": "25Mg", "quadrupole_coupling_size_MHz": 3.81, "highest_NQR_line_MHz": 1.13}, "Mg2": {"Vzz_1e21_V_per_m2": -0.6, "asymmetry": 0.07, "isotope": "25Mg", "quadrupole_coupling_size_MHz": 2.88, "highest_NQR_line_MHz": 0.863}, "Ni": {"Vzz_1e21_V_per_m2": 8.21, "asymmetry": 0.03, "isotope": "61Ni", "quadrupole_coupling_size_MHz": 32.1, "highest_NQR_line_MHz": 16.1}, "Ag": {"Vzz_1e21_V_per_m2": 13.6, "asymmetry": 0.25}}}, "structure": {"cell": {"a": 8.177, "b": 4.534, "c": 10.314}, "sites": [["La", "2a", 0, 0, 0], ["La", "2b", 0.5, 0, 0.1061], ["Mg", "4c", 0.1851, 0, 0.7042], ["Mg", "4c", 0.2926, 0, 0.3931], ["Ni", "2a", 0, 0, 0.2597], ["Ag", "2b", 0.5, 0, 0.8187]], "relaxed_in": "r²SCAN", "starting_structure": "a calculated one from the Open Quantum Materials Database"}, "ground_state": {"method": "r²SCAN", "program": "our DFT code", "energy_above_hull_meV_per_atom": 9, "magnetic_order": "none"}, "notes_on_the_results": {"notes": ["At Mg1, Mg2, Ni and Ag, a coarser mesh of k-points may change the gradient by up to a quarter, or by 0.04 × 10²¹ V/m² where it is small."]}, "run_times": {"this_property": ["Our DFT code, r²SCAN single point with electric field gradients, 2 runs (8 atoms): 26 s (1,024 k-points) and 52 s (2,160 k-points) on 16 vCPUs (AMD EPYC)."]}}